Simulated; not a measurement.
{"formula": "CdZnS2", "space_group": "Pna2_1", "property": "point defect", "of": {"defect": "Pm on Cd's site"}, "method": {"name": "HSE06 supercell at one k-point, with the atoms held where r²SCAN left them after a search in PBEsol, and corrected for its size, with the 4f electrons of Pm held in the core, as many as Pm³⁺ has", "program": "VASP 6.6.1, with our DFT code for the band gap and the permittivities, and pydefect 0.10.1 for the correction", "known_error": "This sort of defect wasn't checked systematically, but donors' levels deeper than 0.1 eV were 0.3 eV from measured ones on average, and anion vacancies' 0.5 eV; any level at which the 4f shell of Pm gains or loses an electron is missing, and so is any charge that needs one."}, "notes": ["Charges from +1 to −1 were calculated, in a supercell of 48 atoms whose images lie 9.5 Å apart. There, at one mean-value k-point, away from Γ, VASP relaxed twelve defect structures with PBEsol, and then, with r²SCAN, the best at each charge that the defect held. A relaxation stops, often at its first step in the second functional, once it is predicted to gain under 4 meV more in the first or 8 meV in the second, and that gain is counted. One that runs out of steps may have up to 50 meV left. The size correction (after Kumagai and Oba) uses a static permittivity of 8.6 to 9.2 by axis.", "The 4f electrons of Pm are held in the core, so any band edge, level or trapping that they would bring is left out.", "Only the nearest neighbours are listed, so longer bonds may be left out.", "The remaining notes are on the crystal's structure and ground state.", "The gap in r²SCAN is typically 20 to 30% too narrow, by our tests."], "caution": "Some of these results are doubtful; see the notes after them.", "structure": {"cell": {"a": 6.866, "b": 7.988, "c": 6.5}, "sites": [["Cd", "4a", 0.0876, 0.1235, 0], ["Zn", "4a", 0.0781, 0.6261, -0.0003], ["S", "4a", 0.0678, 0.6115, 0.6402], ["S", "4a", 0.097, 0.1386, 0.6083]], "relaxed_in": "r²SCAN", "starting_structure": "a calculated one from the Alexandria database"}, "values": {"host_band_gap_eV": 2.69, "stable_charges": [1, 0], "transition_levels": [{"charges": "+1/0", "above_valence_band_eV": 2.65, "below_conduction_band_eV": 0.03, "kind": "shallow donor"}]}, "ground_state": {"method": "r²SCAN", "program": "our DFT code", "energy_above_hull_meV_per_atom": 6, "magnetic_order": "none"}, "notes_on_the_results": {"notes": ["VASP then ran HSE06 on two of the defect's structures and on the perfect cell, with the atoms held. Those are the states that were stable in r²SCAN or might become so, and the hybrid hasn't tested any other charge. The valence-band top is the perfect cell's highest level, moved by r²SCAN's step from its k-point to the true top, and the gap of 2.7 eV is HSE06's by our DFT code.", "As the Fermi level rises through the gap, the defect's charge goes from +1 to 0. (+1/0) is shallow: no deeper state of its electron was found, and a hydrogen-like model with a calculated band mass of 0.19 free-electron masses binds it by roughly 0.033 eV. No negative state was found to be stable in the gap.", "Counting from the valence-band top, the study from r²SCAN's energies, in the same gap, has (+1/0) shallow, about 0.033 eV from the conduction-band bottom by a hydrogen-like model.", "At a charge of +1, it has 4 S at 2.66 to 2.72 Å, where Cd had 4 S at 2.54 Å.", "In HSE06 some of the charge is in a band at a charge of 0, so that state is left out.", "These further numbers aren't settled. A state at a charge of 0 isn't counted, since some of the charge is in a band. If it is counted, then by HSE06's own states, at +1 and 0, (+1/0) lies 0.88 eV inside the conduction band. The energy of so spread an electron depends on the cell. At its one k-point, the perfect crystal's lowest empty level lies 1.20 eV above the conduction-band bottom, and the electron gains up to 0.12 eV by exchange with itself.", "A shallow level's depth isn't the hybrid's own, since the model takes its mass and permittivity from the study in r²SCAN. HSE06 often makes so wide a gap too narrow, by a few tenths of an eV or, in the widest, by over 2 eV, so levels may lie further from one edge or both than is given, and one just inside the true gap may be missed."]}, "run_times": {"this_property": ["Our DFT code, r²SCAN single point (16 atoms, 36 k-points): 22 s on 4 vCPUs (AMD EPYC).", "Our DFT code, HSE06 single point (16 atoms, 36 k-points): 91 s on 16 vCPUs (AMD EPYC).", "Our DFT code, r²SCAN single point with band energies (16 atoms, 54 k-points, bands at 4 k-points): 28 s on 4 vCPUs (AMD EPYC).", "Our DFT code, r²SCAN DFPT Γ-point phonons, permittivity and Born charges with their ground state (16 atoms, 48 k-points, 150-point k-mesh for the density and further k-points of its own for the field's response): 2.8 min on 16 vCPUs (AMD EPYC).", "pydefect, finite-size charge corrections, 14 runs: 1 to 3 s each on 4 vCPUs (AMD EPYC), summing to 29 s.", "Its runs, timed or not, include those on the perfect crystal, and the semilocal search for the defect's structures."]}}